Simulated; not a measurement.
{"compound": "Al(NMe3)2Cl2H", "formula": "C6H19AlCl2N2", "g_per_mol": 217.1, "ligands_with_charges_guessed_from_their_bond_lengths": {"NMe3": "CN(C)C, bound by 1 N", "Cl": "[Cl-], bound by 1 Cl", "H": "[H-], bound by 1 H"}, "crystal": "The start is a measured structure (at 298 K, Torrison et al., 2001, Zeitschrift f\\\"ur Kristallographie - New Crystal Structures 216 467; COD 8101047). As it's used here, it's in Pnma and is made of molecules, with 4 C6H19AlCl2N2 in a primitive cell.", "method": "Plane-wave PAW DFT in VASP 6.6.1, at 520 eV, without spin–orbit coupling. rev-vdW-DF2 relaxed the crystal, with its cell and in its starting symmetry unless a mode at Γ proved clearly unstable, and the free molecule. r²SCAN-D4, r²SCAN+rVV10 and, in all but the dearest crystals, PBE0-D4 are single points on those structures. The compound is taken to stay this crystal and to evaporate whole: melting, other crystal forms, the loss of a ligand and decomposition weren't calculated, so a value doesn't show that it can be sublimed. Each molecule is in a cube that keeps it over 9 Å from its images, with a dipole correction. The crystal's k-mesh is 2×2×2 for its energies, in a primitive cell of 9.1×10.4×12.0 Å, and repeats over at least 10.5 Å for its relaxation. PBE0's exact exchange is cut off at 7 Å in both phases. No larger or smaller molecule was tried in the vapour. Its vibrations weren't calculated, so it has no vapour pressure, and the crystal's stability is untested.", "known_errors": ["In a check against measurements, rev-vdW-DF2 met our marks for enthalpies and temperatures, but missed our mark for changes between like compounds. They're mostly halides, carbonyls, cyclopentadienyls and β-diketonates, with no amide or alkoxide. Some vibrations, single points and gases' shapes were redone after its first scores.", "On 69 measured crystals the enthalpy's mean error was 13% in rev-vdW-DF2, 13% in r²SCAN-D4, 19% in r²SCAN+rVV10 and 11% in PBE0-D4, with biases of +8%, +3%, +17% and +3%. Part of that is the measurements', as two of one compound differ by 13% on average, in the 39 that have several. In rev-vdW-DF2 the change between 92 like pairs was off by 14 kJ/mol (81% of its mean size), with the right sign in 40 of the 53 changes of 10 kJ/mol or more.", "On 29, the kelvins at which a measured pressure is reached were off by 8%, 12%, 8% and 12%, in that order of methods, and the pressures by a mean 1.0, 1.6, 1.0 and 1.7 powers of ten. For the 16 metal-organics, hypothetical packings included, log10 of the calculated pressure over the measured one averaged +1.2, +1.9, +0.1 and +2.4, and 9 M(acac)3's entropies of sublimation were 12 to 20% too high, which r²SCAN+rVV10's high enthalpies offset.", "Hypothetical packings were off by 24% in 25 enthalpies and 15% in 6 temperatures, in rev-vdW-DF2. The worst temperature, ZrBr4's, was off by -44%.", "A second DFT program, our DFT code, repeated 44 early crystals' static energies on the same structures. It differed by a mean 1.5% in r²SCAN+rVV10, but was always lower in rev-vdW-DF2: by 4 to 7% for compounds with carbon, and by up to 18% for halides.", "In small crystals, 680 eV (six tested) or finer grids (five) moved the static energies by 0.6% at most. Another 3 Å on the least vacuum and the mesh's least repeat (eleven) moved them by up to 0.3%, or 2% in SbI3. A larger cell for the vibrations moved six crystals' entropies by up to 1.6%, and their lowest optical modes by up to 7%, but in 39 whose first cell had forces of over 0.04 eV/Å it moved the entropy by up to 6%, and in 17 of those a low mode by 10 to 58%. ", "For a random 30 early molecules of over 35 atoms, a longer search of the gas's shapes, from another seed, gained at most 0.6 kJ/mol (0.3% of the static energy). "], "spin": {"net_unpaired_electrons": "0", "about": "No other spin of the crystal's own molecule was calculated."}, "sublimation": [{"change": "Al(NMe3)2Cl2H, crystal → Al(NMe3)2Cl2H, gas", "static_energy_kJ_per_mol": {"rev-vdW-DF2": 100.9, "r²SCAN-D4": 88.9, "r²SCAN+rVV10": 101.1, "PBE0-D4": 84.8, "range": "16.3 kJ/mol, 17% of their mean size"}, "enthalpy_at_298_K_kJ_per_mol_guessed_as_2RT_less": {"rev-vdW-DF2": 95.9, "r²SCAN-D4": 83.9, "r²SCAN+rVV10": 96.2, "PBE0-D4": 79.9, "range": "16.3 kJ/mol, 18% of their mean size"}}], "parts_of_the_first_static_energy_kJ_per_mol": {"parting_the_rigid_molecules_in_rev-vdW-DF2": 102.3, "their_relaxing_in_the_gas_in_rev-vdW-DF2": -1.4, "the_D4_term_of_r²SCAN-D4": 50.5, "the_D4_term_of_PBE0-D4": 83.1}, "in_rev-vdW-DF2": {"mean_bonds_Å": {"measured": {"Al–Cl": 2.185, "Al–N": 2.151}, "relaxed_crystal": {"Al–Cl": 2.215, "Al–N": 2.16}, "gas": {"Al–Cl": 2.196, "Al–N": 2.184}}, "crystal": {"density_g_per_cm3": 1.271, "short_contacts_between_molecules_Å": {"Cl···H": 2.83, "H···H": 2.31, "Cl···C": 3.58, "Al···C": 4.34}, "space_group": "Pnma", "hall_symbol": "-P 2ac 2n", "cell_Å_and_degrees": [9.097, 10.411, 11.982, 90.0, 90.0, 90.0], "fractional_sites": "Cl 0.7098 0.4283 0.5853; Al 0.7927 0.2500 0.5065; N 0.6127 0.2500 0.3883; N 0.9828 0.2500 0.6138; C 0.6279 0.3656 0.3166; C 0.4643 0.2500 0.4399; C 0.9474 0.2500 0.7346; C 0.0727 0.3651 0.5878; H 0.6080 0.4520 0.3670; H 0.5477 0.3617 0.2474; H 0.7397 0.3692 0.2817; H 0.4518 0.3365 0.4914; H 0.3788 0.2500 0.3743; H 0.8827 0.1638 0.7541; H 0.0489 0.2500 0.7846; H 0.0111 0.4523 0.6093; H 0.0990 0.3661 0.4983; H 0.1760 0.3630 0.6362; H 0.9033 0.2500 0.4013"}, "gas": {"Al(NMe3)2Cl2H": {"search": "The learned potential OrbMol-v2 relaxed 16 shaken starts, with any groups turned, and no other isomer tried. DFT relaxed the shape that it has in the crystal's start, and the potential's lowest. They ended within 0.3 kJ/mol.", "ligand_atoms_at_bonding_distance": "Al has 2 Cl and 1 H and 2 N", "dipole_D": 2.28, "structure_Å": "Cl 1.599 -0.416 1.220; Cl -1.396 1.495 0.193; Al -0.033 -0.175 -0.229; N 1.210 1.084 -1.510; N -1.301 -1.568 0.875; C 0.387 1.499 -2.669; C 1.744 2.287 -0.832; C 2.335 0.256 -2.001; C -0.651 -2.898 0.836; C -2.599 -1.655 0.168; C -1.535 -1.178 2.285; H -0.031 0.604 -3.151; H 1.006 2.053 -3.398; H -0.434 2.138 -2.322; H 2.355 1.975 0.025; H 2.362 2.878 -1.532; H 0.907 2.898 -0.472; H 1.933 -0.649 -2.477; H 2.969 -0.033 -1.154; H 2.933 0.823 -2.737; H 0.299 -2.854 1.383; H -0.452 -3.169 -0.210; H -1.309 -3.659 1.294; H -3.236 -2.429 0.632; H -2.417 -1.916 -0.884; H -3.104 -0.683 0.215; H -0.572 -1.117 2.806; H -2.019 -0.194 2.309; H -2.182 -1.922 2.785; H -0.216 -1.144 -1.499"}}}, "run_times": ["r²SCAN single point on a molecule, to choose its spin, in VASP (30 atoms): 41 s on 16 vCPUs (Intel Xeon).", "rev-vdW-DF2 relaxation of a crystal and its cell in VASP (120 atoms): 324 s on 16 vCPUs (Intel Xeon).", "single points on a crystal, up to r²SCAN+rVV10, in VASP (120 atoms): 261 s on 16 vCPUs (AMD EPYC).", "single points on a crystal, up to PBE0, in VASP (120 atoms): 1,280 s on 16 vCPUs (AMD EPYC).", "rev-vdW-DF2 single point on a molecule in its crystal's shape, in VASP (30 atoms): 162 s on 16 vCPUs (AMD EPYC).", "a search of a molecule's shapes, with the learned potential OrbMol-v2 (30 atoms): 20 s on 8 vCPUs (Intel Xeon).", "rev-vdW-DF2 relaxation of a molecule in VASP, 2 runs (30 atoms): 213 to 373 s each on 16 vCPUs (AMD EPYC).", "single points on a molecule, up to r²SCAN+rVV10, in VASP (30 atoms): 283 s on 16 vCPUs (Intel Xeon).", "single points on a molecule, up to PBE0, in VASP (30 atoms): 174 s on 16 vCPUs (AMD EPYC)."]}